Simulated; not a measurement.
{"formula": "K3FeCl5", "space_group": "I422", "property": "orbital make-up of the electronic states", "method": {"name": "r²SCAN+U+rVV10 (U = 2.5 eV on Fe), with Löwdin's projections of the states", "program": "our DFT code", "known_error": "In our tests on eleven compounds of Cr to Ni, VASP's U, which acts on other orbitals than our DFT code's, gave the d states 1 to 9 points more of the valence edge, in one made the lowest empty state another band's, and moved the d states' centre up by up to 0.4 eV and the anion's p down by up to 0.6 in the five where those were compared, while another choice of orbitals often changes a share by 10 to 60% of itself."}, "notes": ["Our DFT code projects the states on free atoms' orbitals, made orthogonal by Löwdin's method, and our own script averages over energy, so counts and shares are approximate.", "A shell's centre is the mean energy of the middle 80% of its filled states, over all its element's atoms, and its marks are the means around their 10% and 90% points. Its count includes its share of the bonds, so a formally empty shell has one too.", "Energies are from the valence-band top, and states are counted down to −12 eV, or −17 for K 3p and Cl 3p. A shell may have gaps between its marks, so its centre is a mean and needn't be a level. Weight in a distant band can pull a mark far out, and the centre too.", "The U lowers the filled states of the shell that it acts on and raises the empty ones, so these figures depend on its size.", "The shares of the highest filled and the lowest empty state are means over any states that are degenerate with them. Those within 0.3 eV can differ, since a flatter band nearby can outweigh that state.", "The rest of the states lies in shells that aren't named, such as most elements' outer s, or in no orbital, as between the atoms. Most metals' empty p shells aren't projected on, so their neighbours' counts and shares take in part of that weight.", "The remaining notes are on the crystal's structure and ground state.", "In our tests on five chlorides and bromides, the gap in r²SCAN with a U was up to 1.5 eV too narrow.", "r²SCAN+U+rVV10 can choose the wrong magnetic order, or give one to a crystal that really has none.", "With a U, an order of the d orbitals can distort a crystal far more than it really does."], "caution": "The crystal's structure or ground state is in some doubt; see the notes after the results.", "values": {"filled_shells": {"K 3p": {"electrons_per_atom": 6.0, "centre_eV": -12.42, "lower_mark_eV": -12.6, "upper_mark_eV": -12.2}, "Fe 3d": {"electrons_per_atom": 6.2, "centre_eV": -3.63, "lower_mark_eV": -5.2, "upper_mark_eV": -0.4}, "Cl 3p": {"electrons_per_atom": 5.7, "centre_eV": -2.28, "lower_mark_eV": -3.9, "upper_mark_eV": -0.9}}, "shares_within_0.3_eV_of_the_valence_band_top_percent": {"Fe 3d": 76, "Cl 3p": 22, "the rest": 2}, "shares_within_0.3_eV_of_the_conduction_band_bottom_percent": {"Fe 3d": 87, "Cl 3p": 8, "the rest": 5}, "shares_of_the_highest_filled_state_percent": {"Fe 3d": 74, "Cl 3p": 24, "the rest": 1}, "shares_of_the_lowest_empty_state_percent": {"Fe 3d": 92, "Cl 3p": 5, "the rest": 3}}, "structure": {"cell": {"a": 8.268, "c": 14.194}, "sites": [["K", "2a", 0, 0, 0], ["K", "2b", 0, 0, 0.5], ["K", "8j", 0.1583, 0.6583, 0.25], ["Fe", "4c", 0, 0.5, 0], ["Cl", "4e", 0, 0, 0.266], ["Cl", "16k", 0.1429, 0.337, 0.1016]], "relaxed_in": "r²SCAN+U+rVV10 (U = 2.5 eV on Fe)", "starting_structure": "a calculated one from the Alexandria database"}, "ground_state": {"method": "r²SCAN+U+rVV10", "program": "our DFT code", "energy_above_hull_meV_per_atom": 31, "magnetic_order": "antiferromagnetic", "kind_of_order_is_decided_in_this_method": false}, "notes_on_the_results": {"notes": ["The highest energy at which K 3p holds most of the states is −11.94 eV, and the next band begins 6.60 eV above that.", "The remaining notes are on the crystal's structure and ground state.", "The crystal's relaxation began in space group I4/mcm with 18 atoms in the primitive cell, and didn't keep that symmetry.", "The magnetic order is undecided, since the lowest states are too close to rank with confidence.", "The electrons with a U may settle in several states, and this is the lowest that a search found in this cell."]}, "run_times": {"this_property": ["Our DFT code, r²SCAN+U+rVV10 single point with density of states (18 atoms, 4×4×4 k-mesh, 8×8×8 k-mesh for the density of states, spin-polarised): 5.6 min on 16 vCPUs (Intel Xeon)."]}}